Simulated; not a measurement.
{"formula": "YCu", "space_group": "Pm-3m", "property": "relaxed structure and ground state", "method": {"name": "PBE", "program": "VASP 6.6.1", "in_general": "The crystal is relaxed with density functional theory in VASP, a plane-wave PAW code, using PBE, a GGA functional, with spin. DFT starts from a learned potential's guess (PET-MAD or PET-OMat) where that lies near the starting structure, and from the starting structure too where the guess goes far. A few collinear magnetic orders are tried wherever a moment survives, and the relaxation keeps the starting symmetry unless such an order lowers it. All this is at 0 K, for perfectly ordered crystals, without zero-point energy, spin–orbit coupling, a Hubbard U or long-range dispersion forces. VASP gives the energies, forces and stresses, and our own optimiser moves the atoms and the cell, with the stress corrected for the finite cutoff."}, "values": {"volume_Å3_per_atom": 21.12, "density_g_per_cm3": 5.99, "formation_energy_eV_per_atom": -0.255, "band_gap_eV": 0.0, "magnetic_order": "none"}, "structure": {"cell": {"a": 3.482}, "sites": [["Y", "1a", 0, 0, 0], ["Cu", "1b", 0.5, 0.5, 0.5]], "relaxed_in": "PBE", "starting_structure": "a calculated one from the Materials Project", "before_relaxation": {"space_group": "Pm-3m", "cell": {"a": 3.458}, "sites": [["Y", "1a", 0, 0, 0], ["Cu", "1b", 0.5, 0.5, 0.5]]}}, "notes_on_the_results": {"notes": ["Relaxed YCu: space group Pm-3m, 2 atoms in the primitive cell, 21.12 Å³ per atom, 5.99 g/cm³", "Neighbours: Y has 8 Cu at 3.02 Å and 6 Y at 3.48 Å. Cu has 8 Y at 3.02 Å and 6 Cu at 3.48 Å.", "Formation energy: −0.255 eV per atom, from hcp Y (space group P6_3/mmc) and fcc Cu (space group Fm-3m).", "Magnetism: no moments. No lower state came from starting with parallel spins.", "Band gap (PBE): none, so it is a metal. The density of states at the Fermi level, averaged over about 0.1 eV, is 0.58 per eV per atom."]}, "run_times": {"this_calculation": ["VASP, PBE single point, 3 runs (2 atoms, light settings): from 9 s (11×11×11 k-mesh) to 17 s (11×11×11 k-mesh, spin-polarised) on 16 vCPUs, summing to 41 s.", "The learned potential PET-OMat, finite-difference Hessian to precondition DFT's relaxation, 2 runs (2 atoms): 9 s each on 4 vCPUs.", "VASP, PBE relaxation, 2 runs (2 atoms, 2 steps): 18 s (1,024 k-points) and 21 s (2,916 k-points) on 16 vCPUs.", "VASP, PBE single point with band energies (2 atoms, 11×11×11 k-mesh, bands at 118 k-points): 16 s on 16 vCPUs (AMD EPYC).", "Together these used 27 vCPU-minutes."]}}